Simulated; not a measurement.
{"formula": "SrAl2S4", "space_group": "Cccm", "property": "large polarons", "method": {"name": "r²SCAN, by Fröhlich's model and Feynman's solution of it, from the band masses, the Born charges and the vibrations at Γ", "program": "dft", "known_error": "In our tests on six simple semiconductors and halides, the electrons' coupling lay within 20% of the value that follows from measurements in five (listed by Devreese, arXiv:cond-mat/0004497) and was half of it in CuCl (whose measured phonon we took from memory), and holes, edges of d or f bands and compounds of Pb, Bi or Po weren't tested."}, "notes": ["Masses are in electron masses, at the polar phonons' energy from each band edge, and α is the Fröhlich coupling. The model leaves out short-range forces, which can trap a carrier whatever its α.", "Here k is in the reciprocal vectors of the cell that is given.", "The remaining notes are on the crystal's structure and ground state.", "A real form can lie above another if it is made at high pressure or temperature. DFT can also misrank two forms, as r²SCAN puts rutile above anatase, and hcp Co above bcc.", "The gap in r²SCAN is typically 20 to 30% too narrow, by our tests."], "caution": "The crystal's structure or ground state is in some doubt; see the notes after the results.", "values": {"electron_frohlich_coupling": 2.21, "electron_polaron_binding_meV": 79, "electron_polaron_mass_m_e": 1.2, "hole_frohlich_coupling": null, "hole_polaron_binding_meV": null, "hole_polaron_mass_m_e": null, "mean_longitudinal_polar_phonon_meV": 35}, "structure": {"cell": {"a": 5.936, "b": 10.555, "c": 10.584}, "sites": [["Sr", "4a", 0, 0, 0.25], ["Al", "8l", 0.001, 0.2606, 0], ["S", "8k", 0.25, 0.25, 0.1614], ["S", "8l", 0.2337, 0.911, 0]], "relaxed_in": "r²SCAN", "starting_structure": "a calculated one from the Materials Project"}, "ground_state": {"method": "r²SCAN", "program": "dft", "energy_above_hull_meV_per_atom": 9, "magnetic_order": "none"}, "notes_on_the_results": {"notes": ["ε∞ is 4.21 and ε₀ is 7.98, and 1/ε∞ − 1/ε₀, as a mean over directions, is 0.112. The longitudinal polar modes that screen most lie between 17 and 63 meV. One mean stands for them only roughly.", "Electrons, at Γ: the conductivity mass is 0.71, and α uses ⟨√m⟩² = 0.90. Summed over the polar modes, α is 2.21, and with a mean phonon of 35 meV the length √(ħ/2mω) is 11.0 Å. The polaron is bound by 79.0 meV, and its mass is 1.2. With the band's anisotropy, the coupling adds to the polaron's mass, to first order, as α = 2.70 would in a round band. By direction and band, the masses run from about 0.50 to 3.3 or more, so one mass stands for them only roughly. Another valley at a point near k = (0, 0.76, 0), 0.11 eV further from the gap, is left out.", "Holes, at the zone-boundary point k = (0, 0, 0.5): the conductivity mass is 0.98, and α uses ⟨√m⟩² = 1.2, over 2 bands. Summed over the polar modes, α is 2.56, and with a mean phonon of 35 meV the length √(ħ/2mω) is 9.4 Å. The polaron is bound by 92.9 meV, and its mass is 2.0. With the band's anisotropy, the coupling adds to the polaron's mass, to first order, as α = 3.52 would in a round band. The bands' mixing, which is left out, would make the polaron heavier. By direction and band, the masses run from about 0.41 to 14 or more, so one mass stands for them only roughly. The band is no ellipsoid, and by a rough estimate its warping could change the polaron's mass by over a fifth. None of these numbers for the holes counts as a value, since in r²SCAN another valley, or a flat stretch of the band, lies within 0.05 eV of their edge, and the model leaves that out.", "Each band within 0.12 eV of an edge is calculated out to 0.4 Å⁻¹ from it, and interpolated smoothly between the calculated directions. The conductivity mass is from the carriers' mean squared speed in those bands, by Boltzmann's weights. Their kT is set to two fifths of the phonons' energy, so that a parabolic band's current would be carried at that energy.", "For the coupling and the range of masses, a band is taken as a parabola in each direction, which understates α and the polaron's mass where it flattens further out. Where it doesn't reach the phonons' energy, the parabola is fitted where it comes nearest to that, and is rough. In the coupling, a split-off band counts by its Boltzmann factor at 300 K, or is left out if it's over 0.04 eV away and flat in some direction. A polaron's mass is the conductivity mass times the factor that Feynman's whole solution gives for the ellipsoid that best fits its band.", "The remaining notes are on the crystal's structure and ground state.", "The crystal lies 9 meV per atom above another structure of this formula, one from the Materials Project in space group Fddd."]}, "run_times": {"this_property": ["r²SCAN DFPT Γ-point phonons, permittivity and Born charges with their ground state (14 atoms, 32 k-points, further k-points of its own for the field's response): 20 s on 16 vCPUs (AMD EPYC).", "r²SCAN single point with band energies, 2 runs (14 atoms, 32 k-points, bands at 56 k-points): 7 to 10 s each on 16 vCPUs (AMD EPYC).", "r²SCAN single point with band energies, 3 runs (14 atoms, 32 k-points, bands at 7 k-points): 9 to 11 s each on 4 vCPUs (AMD EPYC), summing to 31 s.", "Together these used 12 vCPU-minutes."]}}